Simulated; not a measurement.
{"formula": "CoTiO3", "space_group": "R-3", "property": "the band gap as a Kohn–Sham gap plus an explicit derivative discontinuity", "method": {"name": "the GLLB-SC potential, starting from the crystal as relaxed in r²SCAN+U (U = 2.3 eV on Co and 1.4 eV on Ti)", "program": "GPAW 26.7.0", "run_in": "GLLB-SC", "in_general": "Kuisma and colleagues' potential (2010) models exact exchange, and jumps when an electron is added. It runs self-consistently on the ground state's structure, in any antiferromagnetic order, without spin–orbit coupling. Against measured gaps (Tran and Blaha's list, 2017), at measured cells, ours err by 0.35 eV without bias for 29 common s–p semiconductors. They average 0.8 eV too high for 19 wide-gap insulators, and 0.9 too low for four copper(I) compounds. GPAW gives the levels and the discontinuity, and our own scripts find the band edges. Any check in JDFTx uses pseudopotentials from an atomic solver of our own, since it can't read GPAW's files.", "caveats": ["GLLB-SC is erratic for antiferromagnets. In our tests Fe₂O₃'s gap lay 2.8 eV over the measured one, and those of MnO, Cr₂O₃, CoO and NiO 0.3 to 1.3 under."]}, "notes": ["GLLB-SC is erratic for antiferromagnets. In our tests Fe₂O₃'s gap lay 2.8 eV over the measured one, and those of MnO, Cr₂O₃, CoO and NiO 0.3 to 1.3 under. Where a second program found a gap too, that differed from GPAW's by up to 0.9 eV."], "values": {"band_gap_in_GLLB-SC_in_eV": 2.03, "excess_of_the_least_direct_gap_over_the_band_gap_in_GLLB-SC_in_eV": 0.04}, "structure": {"cell": {"a": 5.08, "c": 13.897}, "sites": [["Co", "6c", 0, 0, 0.1432], ["Ti", "6c", 0, 0, 0.3546], ["O", "18f", 0.0183, 0.3719, 0.9208]], "relaxed_in": "r²SCAN+U (U = 2.3 eV on Co and 1.4 eV on Ti)", "starting_structure": "a measured one from the Crystallography Open Database"}, "notes_on_the_results": {"notes": ["Band gap in GLLB-SC, by GPAW, on the structure and in the magnetic order that r²SCAN+U gave: 2.03 eV, indirect. The least direct gap is 2.07 eV. That is in the zone of the magnetic cell, which is twice as large as the crystal's primitive cell and folds its bands. It began from free atoms with the ground state's moments, so a shell that has a choice of orbitals may have filled others than the ground state's.", "The Kohn–Sham levels lie 1.61 eV apart, and the derivative discontinuity raises the empty ones by 0.42 eV.", "Band gap in r²SCAN+U itself, by our DFT code in the ground state: 2.88 eV, indirect.", "Moments within atomic spheres in GLLB-SC: Co 2.78 μB (r²SCAN+U has 2.59)."], "on_the_method": {"caveats": ["The least direct gap is 2.07 eV. That is in the zone of the magnetic cell, which is twice as large as the crystal's primitive cell and folds its bands. It began from free atoms with the ground state's moments, so a shell that has a choice of orbitals may have filled others than the ground state's."]}}, "run_times": {"this_calculation": ["GPAW, GLLB-SC ground state and band-edge search (20 atoms, 49 k-points, spin-polarised): 33 min on 16 vCPUs (Intel Xeon)."]}}